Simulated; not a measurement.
{"formula": "LaMg6Zn6", "space_group": "Immm", "property": "optical response and colour of a metal", "method": {"name": "r²SCAN", "program": "dft", "known_error": "In our tests on 21 metals, its reflectance near 633 nm missed the measured one by 4 percentage points in the median, but by 19 to 28 in copper, TiN and AuAl₂, and in an earlier test by 38 in VN."}, "notes": ["The spectrum is that of independent particles, without local fields or spin–orbit coupling. The free electrons' damping isn't calculated, but taken as 0.1 eV. The transitions between bands are smeared by 0.1 eV, and their lifetimes, which would smooth peaks and dips, are left out.", "A reflectance is a flat surface's at normal incidence, and the colour is that of its mirror reflection in daylight. They and ε are means over polarisations. The film is free-standing and has that mean ε, and the sunlight is AM1.5G. The sphere is far smaller than the wavelength, and a value for a range is a mean over photon energy.", "r²SCAN misplaces the f levels of La, so the transitions from or to them are unreliable.", "The lowest plasmon is taken as the first energy at which ε₁ rises through zero with an ε₂ under 2, or under 5 if that zero is sharp. The strongest peak of energy loss can lie far higher. Over 8 eV ε₁ often grazes zero, so the plasmon can be many eV wide, and another zero could have counted. Its energy hasn't been tested against measurement."], "structure": {"cell": {"a": 5.383, "b": 9.468, "c": 9.595}, "sites": [["La", "2a", 0, 0, 0], ["Mg", "4g", 0, 0.3498, 0], ["Mg", "4h", 0, 0.2982, 0.5], ["Mg", "4i", 0, 0, 0.3469], ["Zn", "4j", 0.5, 0, 0.2223], ["Zn", "8k", 0.25, 0.25, 0.25]], "relaxed_in": "r²SCAN", "starting_structure": "a calculated one from the Alexandria database"}, "values": {"unscreened_plasma_energy_of_free_electrons_eV": 4.81, "least_unscreened_plasma_energy_over_polarisations_eV": 3.77, "polarisation_of_plasmon_and_onset": "along a", "lowest_plasmon_eV": 11.75, "interband_onset_eV": null, "reflectance_percent": {"450 nm": 71, "550 nm": 77, "633 nm": 78, "650 nm": 78}, "permittivity_at_633_nm": {"ε1": -26, "ε2": 28}, "interband_ε2": {"0.5 eV": 87, "0.75 eV": 67, "1 eV": 58, "1.25 eV": 54, "1.5 eV": 54, "2 eV": 26, "3 eV": 12, "5 eV": 3.2}, "plasmonic_quality_−ε1/ε2_at_633_nm": 0.93, "colour_CIELAB": {"L*": 90, "a*": -1, "b*": 4, "C*": 4}, "sunlight_absorbed_by_an_opaque_piece_percent": 26, "daylight_through_a_10_nm_film_percent": 16, "width_of_hyperbolic_range_eV": 0.0, "absorption_of_a_small_sphere_in_water_um2_per_um3": {"400 to 700 nm": 10, "700 to 1350 nm": 2.6}, "mean_interband_ε2_from_800_to_2500_nm": 62}, "ground_state": {"method": "r²SCAN", "program": "dft", "energy_above_hull_meV_per_atom": 0, "magnetic_order": "none"}, "notes_on_the_results": {"notes": ["The free electrons' plasma energy is 4.81 eV (6.0 along a, 4.3 along b and 3.8 along c). The plasmon is given for light polarised along a, where the crystal conducts best. With the transitions between bands, the lowest plasmon lies at 11.75 eV, where that polarisation's ε₁ rises through zero and ε₂, with the free electrons' part, is 0.33.", "For light polarised along a, the ε₂ of the transitions between bands is already over 1 at 0.3 eV, the lowest energy that is looked at, so no onset is given. A clear window, in which it stays under 1 just above the plasmon, is looked for only where the plasmon lies under 5 eV.", "At 633 nm, depending on the polarisation, it reflects 80% along a, 78% along b and 75% along c, a contrast of 5 points.", "The absorption of a small sphere of it in water has no strong, clear peak between 0.5 and 5 eV, but rises to 126 μm² per μm³ by 5 eV. The sphere's plasmon needs ε₁ near −3.5 and a small ε₂.", "From 0.61 eV to 0.97 eV, ε₁ is negative for one polarisation and positive for another, and that is the widest of several such stretches. But to count as hyperbolic it has to be larger in size than ε₂ in both, and no such range is 0.05 eV wide. Within that stretch it comes nearest at 0.76 eV, where ε is −40 + 47i along a, −25 + 89i along b and 6.1 + 77i along c."]}, "run_times": {"this_property": ["r²SCAN single point with independent-particle optics (13 atoms, 256 k-points, 128-point k-mesh for the optics, 158 bands, k·p interpolation between the k-points): 2.5 min on 4 vCPUs (AMD EPYC)."]}}